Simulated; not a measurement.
{"formula": "Ba2SrMoO6", "space_group": "Fm-3m", "property": "electric field gradients and quadrupole couplings", "method": {"name": "r²SCAN", "program": "dft", "known_error": "In our tests on 74 crystals, 83 quadrupole couplings of various elements lay typically 10% from the measured ones, and within 25% four times in five, though small ones can be far off."}, "notes": ["The gradients are for atoms at rest. Vzz is the tensor's principal value of largest size. A coupling is the size of eQVzz/h, for the isotope's tabulated quadrupole moment Q (Stone, IAEA, INDC(NDS)-0833, 2021).", "The remaining notes are on the crystal's structure and ground state.", "The gap in r²SCAN is typically 20 to 30% too narrow, by our tests."], "structure": {"cell": {"a": 8.596}, "sites": [["Ba", "8c", 0.25, 0.25, 0.25], ["Sr", "4a", 0, 0, 0], ["Mo", "4b", 0.5, 0.5, 0.5], ["O", "24e", 0.277, 0, 0]], "relaxed_in": "r²SCAN", "starting_structure": "a calculated one from the Open Quantum Materials Database"}, "values": {"sites": {"Ba": {"Vzz_1e21_V_per_m2": 0.0}, "Sr": {"Vzz_1e21_V_per_m2": 0.0}, "Mo": {"Vzz_1e21_V_per_m2": 0.0}, "O": {"Vzz_1e21_V_per_m2": -1.29, "asymmetry": 0.0, "Vzz_axis": "along ⟨100⟩ (towards a neighbouring Mo)", "isotope": "17O", "quadrupole_coupling_size_MHz": 0.798, "highest_NQR_line_MHz": 0.24}}}, "ground_state": {"method": "r²SCAN", "program": "dft", "energy_above_hull_meV_per_atom": 24, "magnetic_order": "none"}, "notes_on_the_results": {"notes": ["Among the atoms of O, Vzz lies along 3 different directions.", "By Löwdin's projections, O's p orbital along the axis of Vzz holds 1.65 electrons, and the two across it 1.64 each on average. These counts move charge from anions to cations, so they compare only between sites with like neighbours, and to about 0.03 electron. In our tests an imbalance of under 0.2 electron followed the gradient poorly.", "The remaining notes are on the crystal's structure and ground state.", "The crystal lies 24 meV per atom above another structure of this formula, one from Alexandria in space group P2_1/c."]}, "run_times": {"this_property": ["r²SCAN single point with electric field gradients (10 atoms, 6×6×6 k-mesh): 4 s on 4 vCPUs (AMD EPYC).", "r²SCAN single point (10 atoms, 6×6×6 k-mesh): 4 s on 4 vCPUs (AMD EPYC).", "Together these used 32 vCPU-seconds."]}}